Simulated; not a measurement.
{"formula": "Ba3Co2O8", "space_group": "R-3m", "property": "effective masses", "method": {"name": "r²SCAN+U without spin–orbit coupling or phonons, as the bare bands' conductivity masses, averaged over each edge's carriers at 300 K", "program": "The DFT code and BoltzTraP2 26.3.1"}, "notes": ["A carrier's mass is the harmonic mean over directions.", "The distance to the next band is the least at one k-point, among the states within 0.1 eV of the edge.", "Coordinates of k are in the reciprocal axes of the conventional cell.", "The remaining notes are on the crystal's structure and ground state.", "In a compound of low-spin Fe, Co or Ni without moments, the gap in r²SCAN+U can be too wide as well as too narrow."], "caution": "Some of these results are doubtful; see the notes after them.", "structure": {"cell": {"a": 5.666, "c": 21.543}, "sites": [["Ba", "3a", 0, 0, 0], ["Ba", "6c", 0, 0, 0.2086], ["Co", "6c", 0, 0, 0.4075], ["O", "6c", 0, 0, 0.3301], ["O", "18h", 0.1616, 0.8384, 0.5655]], "relaxed_in": "r²SCAN+U (U = 2.3 eV on Co)", "starting_structure": "a calculated one from the Alexandria database"}, "values": {"electron_mass_mₑ": 2.7, "electron_masses_by_direction_mₑ": {"in the ab plane": 2.2, "along c": 5.4}, "electron_density_of_states_mass_mₑ": 7.7, "effective_density_of_conduction_states_at_300_K_per_cm3": 5.4e+20, "conduction_bottom_at": "zone-boundary point k = (0, 0.5, 1)", "distance_to_the_next_conduction_band_eV": 0.02, "hole_mass_mₑ": 5.5, "hole_masses_by_direction_mₑ": {"in the ab plane": 4.2, "along c": 15}, "hole_density_of_states_mass_mₑ": 13, "effective_density_of_valence_states_at_300_K_per_cm3": 1.2e+21, "valence_top_at": "near k = (0.33, 0.33, 0.03)", "distance_to_the_next_valence_band_eV": 0.0}, "ground_state": {"method": "r²SCAN+U", "program": "dft", "energy_above_hull_meV_per_atom": 132, "magnetic_order": "none"}, "notes_on_the_results": {"notes": ["The gap of these bands, 1.33 eV, is well under HSE06's with spin–orbit coupling, 2.66, but HSE06 can overstate the gaps of such compounds, so either may be the nearer."], "on_the_method": {"known_error": "We have no test on bands as narrow as its holes', whose masses depend strongly on the functional and the U, and whose real carriers often hop as small polarons."}}, "run_times": {"this_property": ["r²SCAN+U single point with band energies, 3 runs (13 atoms, 196 k-points): from 8 s (bands at 7 k-points) to 14 s (bands at 40 k-points) on 4 vCPUs (AMD EPYC), summing to 32 s.", "r²SCAN+U single point with band energies, 4 runs (13 atoms, 196 k-points): from 15 s to 18 s (both of those: bands at 320 k-points) on 16 vCPUs (AMD EPYC), summing to 67 s.", "BoltzTraP2, band interpolation and Boltzmann transport (13 atoms, 9 bands, 526 irreducible k-points): 23 s on 4 vCPUs (Intel Xeon).", "Together these used 22 vCPU-minutes."]}}